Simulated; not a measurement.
{"material": "CoAl(110) on YB₂(10−11) (aluminium diboride structure)", "family": "metal films on borides", "design": {"metal": "CoAl(110)", "substrate": "YB2(10-11)"}, "interface": "CoAl(110) on YB₂(10−11) (aluminium diboride structure)", "metal_structure": "caesium chloride", "model": "A clean film on a clean face, at 0 K. It is strained to a common cell with at least six of its atoms to a layer, and never to a smaller one or a multiple of that, even where the two lattices match, so it usually meets the face at many different sites. The work of adhesion is the work to part them, or twice the metal's surface energy if that is less. The contact angle follows from it by the Young–Dupré equation.", "method": "r²SCAN+rVV10 with PAW at 450 eV, in the DFT code. The learned potential PET-MAD searched for the face's reconstruction and the film's placing, and DFT relaxed the lowest that it found, with the ceramic's lower half held and the film's outer layers rigid. There is no dipole correction. Each material's crystal and surface energy, and an insulator's band edges, were calculated once beforehand, and aren't among this design's timed runs.", "check_against_measurements": {"summary": "The work of adhesion was compared with published wetting, mostly read at second hand (Samsonov 1973, Passerone 2006 and 2007, and others). Nearly all is of liquid drops, whose works were divided by 0.78, the median ratio of the liquids' measured tensions to the calculated surface energies. On 18 pairs, changes were 1.21 J/m² off, against 1.36 for predicting none. All 18 were calculated to wet fully, though 13 were measured at over 90°, perhaps on oxidised faces. Each value is then twice the metal's surface energy, whatever the substrate. With one disputed pair, Cu on TiB₂, the method is no better than predicting no change. The height is unchecked. Those pairs are all on TiB₂, ZrB₂ and HfB₂, so the other borides are unchecked, as are films of Sb, Bi and compounds.", "properties": {"work of adhesion": {"bar": "missed, with an error in a change of 1.21 J/m² where at most 0.45 was allowed, and 55% of signs right where 80% were needed", "least_change_taken_as_resolved": "1.3 J/m²"}}}, "warnings": ["The film is perfectly ordered, and none of its elements is let gather at a face. Its contact angle is only formal."], "work_of_adhesion_J_per_m2": 2.98, "work_to_part_J_per_m2": 2.98, "work_to_part_before_sides_relax_J_per_m2": 4.1, "work_to_part_by_PET_MAD_J_per_m2": 2.75, "given_back_as_sides_relax_J_per_m2": {"film": 0.63, "ceramic": 0.49}, "contact_angle_degrees": 83, "metal_surface_energy_J_per_m2": 2.67, "ceramic_surface_energy_mean_of_both_faces_J_per_m2": 2.04, "first_layer_above_highest_ceramic_atom_angstrom": 1.81, "first_layer_to_nearest_ceramic_atom": {"Al–B": {"least_angstrom": 2.26, "mean_angstrom": 2.61, "film_atoms": 7, "film_atoms_near_the_least": 4, "near_means_within_angstrom": 0.35}, "Al–Y": {"least_angstrom": 2.69, "mean_angstrom": 2.93, "film_atoms": 7, "film_atoms_near_the_least": 5, "near_means_within_angstrom": 0.35}, "Co–B": {"least_angstrom": 2.12, "mean_angstrom": 2.43, "film_atoms": 7, "film_atoms_near_the_least": 5, "near_means_within_angstrom": 0.35}, "Co–Y": {"least_angstrom": 2.53, "mean_angstrom": 2.84, "film_atoms": 7, "film_atoms_near_the_least": 4, "near_means_within_angstrom": 0.35}}, "in_the_top_angstrom_of_a_cell_of_the_bare_face": "1 Y and 2 B", "area_angstrom2": 79.0, "film_principal_strains": [0.0185, -0.0128], "angle_as_laid_between_film_shortest_in_plane_bond_and_face_shortest_repeat_degrees": 24.7, "k_mesh": [4, 2, 1], "crystals": ["YB₂ is indexed in P6/mmm, with a = 3.294 Å, c = 3.857 Å, as DFT relaxed it. It started from the Crystallography Open Database's entry 1510853, which PET-MAD relaxed first.", "CoAl is indexed in Pm-3m, with a = 2.818 Å, as DFT relaxed it. It started from the Materials Project's entry mp-284, which PET-MAD relaxed first."], "structure_relaxed_by_PET_MAD": {"cell_angstrom": [[2.933, -6.232, 0.0], [11.215, 3.116, 0.0], [0.0, 0.0, 26.369]], "elements": ["B", "B", "B", "B", "B", "Y", "Y", "Y", "Y", "Y", "B", "B", "B", "B", "B", "B", "B", "B", "B", "B", "Y", "Y", "Y", "Y", "Y", "B", "B", "B", "B", "B", "B", "B", "B", "B", "B", "Y", "Y", "Y", "Y", "Y", "B", "B", "B", "B", "B", "B", "B", "B", "B", "B", "Y", "Y", "Y", "Y", "Y", "B", "B", "B", "B", "B", "Al", "Al", "Al", "Al", "Al", "Al", "Al", "Co", "Co", "Co", "Co", "Co", "Co", "Co", "Al", "Al", "Al", "Al", "Al", "Al", "Al", "Co", "Co", "Co", "Co", "Co", "Co", "Co", "Al", "Al", "Al", "Al", "Al", "Al", "Al", "Co", "Co", "Co", "Co", "Co", "Co", "Co", "Al", "Al", "Al", "Al", "Al", "Al", "Al", "Co", "Co", "Co", "Co", "Co", "Co", "Co"], "positions_angstrom": [[5.716, -0.222, 5.525], [0.643, -0.222, 5.525], [9.718, -3.338, 5.525], [4.646, -3.338, 5.525], [10.788, -0.222, 5.525], [8.249, -1.092, 5.5], [3.177, -1.092, 5.5], [9.319, 2.024, 5.5], [7.18, -4.208, 5.5], [2.107, -4.208, 5.5], [5.704, -1.96, 6.014], [11.847, 1.156, 6.014], [6.774, 1.156, 6.014], [4.635, -5.076, 6.014], [10.777, -1.96, 6.014], [6.87, -2.36, 7.512], [1.797, -2.36, 7.512], [7.94, 0.756, 7.512], [2.867, 0.756, 7.512], [11.942, -2.36, 7.512], [5.332, -0.09, 7.958], [0.259, -0.09, 7.958], [9.335, -3.206, 7.958], [4.262, -3.206, 7.958], [10.404, -0.09, 7.958], [7.885, -0.966, 8.277], [2.813, -0.966, 8.277], [8.955, 2.15, 8.277], [6.816, -4.082, 8.277], [12.958, -0.966, 8.277], [8.944, -1.327, 9.828], [3.889, -1.342, 9.845], [10.024, 1.788, 9.826], [7.886, -4.444, 9.838], [2.811, -4.458, 9.85], [6.403, -2.199, 10.236], [1.363, -2.21, 10.221], [7.488, 0.929, 10.22], [5.353, -5.335, 10.207], [11.486, -2.204, 10.199], [8.91, -3.058, 10.609], [3.872, -3.09, 10.602], [9.996, 0.059, 10.585], [4.96, 0.054, 10.624], [13.994, -3.068, 10.584], [6.056, -0.314, 12.097], [1.003, -0.368, 12.183], [10.024, -3.409, 12.203], [4.921, -3.493, 12.087], [11.103, -0.339, 12.088], [8.579, -1.18, 12.466], [3.531, -1.195, 12.509], [9.665, 1.896, 12.457], [7.522, -4.272, 12.481], [2.416, -4.374, 12.544], [5.911, -2.063, 13.024], [12.131, 1.012, 12.838], [7.077, 1.131, 12.932], [4.908, -5.191, 12.764], [11.032, -1.968, 12.733], [11.945, -7.794, 15.112], [11.461, -2.824, 14.828], [13.879, -4.233, 14.964], [18.81, -6.826, 14.567], [16.291, -5.569, 14.871], [18.224, -2.042, 15.062], [9.41, -6.467, 14.636], [9.278, -3.998, 14.683], [11.55, -5.339, 14.803], [14.045, -6.618, 14.287], [16.001, -3.016, 14.633], [13.659, -1.795, 15.053], [18.573, -4.484, 14.967], [20.982, -5.742, 14.862], [8.031, -3.36, 16.872], [10.442, -4.68, 16.831], [12.886, -6.0, 16.834], [14.871, -2.458, 16.888], [15.31, -7.323, 16.864], [17.26, -3.796, 16.858], [19.741, -5.14, 16.889], [13.171, -8.479, 16.93], [12.625, -3.566, 16.906], [15.088, -4.9, 16.898], [17.015, -1.318, 16.9], [17.54, -6.244, 16.867], [19.505, -2.701, 16.903], [10.677, -7.115, 16.932], [11.921, -7.799, 18.876], [11.428, -2.902, 18.876], [13.868, -4.238, 18.876], [18.748, -6.908, 18.876], [16.308, -5.573, 18.876], [18.256, -2.012, 18.876], [9.481, -6.463, 18.876], [9.234, -4.015, 18.876], [11.674, -5.35, 18.876], [14.115, -6.686, 18.876], [16.062, -3.125, 18.876], [13.622, -1.79, 18.876], [18.502, -4.46, 18.876], [20.942, -5.796, 18.876], [8.014, -3.347, 20.869], [10.454, -4.683, 20.869], [12.895, -6.018, 20.869], [14.842, -2.457, 20.869], [15.335, -7.354, 20.869], [17.282, -3.793, 20.869], [19.722, -5.128, 20.869], [13.141, -8.466, 20.869], [12.648, -3.57, 20.869], [15.088, -4.905, 20.869], [17.036, -1.344, 20.869], [17.528, -6.241, 20.869], [19.476, -2.68, 20.869], [10.701, -7.131, 20.869]]}, "structure_relaxed_by_DFT": {"cell_angstrom": [[2.933, -6.232, 0.0], [11.215, 3.116, 0.0], [0.0, 0.0, 26.369]], "elements": ["B", "B", "B", "B", "B", "Y", "Y", "Y", "Y", "Y", "B", "B", "B", "B", "B", "B", "B", "B", "B", "B", "Y", "Y", "Y", "Y", "Y", "B", "B", "B", "B", "B", "B", "B", "B", "B", "B", "Y", "Y", "Y", "Y", "Y", "B", "B", "B", "B", "B", "B", "B", "B", "B", "B", "Y", "Y", "Y", "Y", "Y", "B", "B", "B", "B", "B", "Al", "Al", "Al", "Al", "Al", "Al", "Al", "Co", "Co", "Co", "Co", "Co", "Co", "Co", "Al", "Al", "Al", "Al", "Al", "Al", "Al", "Co", "Co", "Co", "Co", "Co", "Co", "Co", "Al", "Al", "Al", "Al", "Al", "Al", "Al", "Co", "Co", "Co", "Co", "Co", "Co", "Co", "Al", "Al", "Al", "Al", "Al", "Al", "Al", "Co", "Co", "Co", "Co", "Co", "Co", "Co"], "positions_angstrom": [[5.716, -0.222, 5.525], [0.643, -0.222, 5.525], [9.718, -3.338, 5.525], [4.646, -3.338, 5.525], [10.788, -0.222, 5.525], [8.249, -1.092, 5.5], [3.177, -1.092, 5.5], [9.319, 2.024, 5.5], [7.18, -4.208, 5.5], [2.107, -4.208, 5.5], [5.704, -1.96, 6.014], [11.847, 1.156, 6.014], [6.774, 1.156, 6.014], [4.635, -5.076, 6.014], [10.777, -1.96, 6.014], [6.87, -2.36, 7.512], [1.797, -2.36, 7.512], [7.94, 0.756, 7.512], [2.867, 0.756, 7.512], [11.942, -2.36, 7.512], [5.332, -0.09, 7.958], [0.259, -0.09, 7.958], [9.335, -3.206, 7.958], [4.262, -3.206, 7.958], [10.404, -0.09, 7.958], [7.885, -0.966, 8.277], [2.813, -0.966, 8.277], [8.955, 2.15, 8.277], [6.816, -4.082, 8.277], [12.958, -0.966, 8.277], [8.923, -1.324, 9.814], [3.873, -1.34, 9.825], [9.999, 1.786, 9.804], [7.87, -4.445, 9.814], [2.811, -4.451, 9.821], [6.391, -2.2, 10.217], [1.337, -2.207, 10.189], [7.466, 0.929, 10.185], [5.342, -5.335, 10.17], [11.476, -2.201, 10.174], [8.905, -3.065, 10.586], [3.856, -3.099, 10.576], [9.967, 0.059, 10.563], [4.936, 0.052, 10.596], [13.998, -3.074, 10.581], [6.046, -0.327, 12.063], [0.973, -0.36, 12.056], [10.01, -3.41, 12.138], [4.903, -3.494, 12.047], [11.101, -0.345, 12.07], [8.561, -1.182, 12.433], [3.502, -1.187, 12.476], [9.656, 1.884, 12.424], [7.517, -4.294, 12.459], [2.391, -4.368, 12.52], [5.915, -2.055, 12.957], [12.141, 0.99, 12.768], [7.088, 1.141, 12.896], [4.874, -5.188, 12.716], [11.035, -1.984, 12.691], [11.922, -7.764, 15.07], [11.465, -2.806, 14.782], [13.874, -4.215, 14.926], [18.811, -6.805, 14.514], [16.273, -5.551, 14.813], [18.222, -2.011, 15.033], [9.405, -6.442, 14.596], [9.271, -3.966, 14.675], [11.535, -5.31, 14.75], [13.989, -6.603, 14.287], [16.023, -3.0, 14.639], [13.672, -1.784, 14.996], [18.557, -4.449, 14.908], [20.967, -5.716, 14.801], [8.022, -3.332, 16.82], [10.439, -4.657, 16.783], [12.88, -5.98, 16.778], [14.866, -2.443, 16.846], [15.31, -7.304, 16.804], [17.261, -3.775, 16.808], [19.736, -5.114, 16.829], [13.172, -8.453, 16.858], [12.62, -3.548, 16.846], [15.087, -4.881, 16.829], [16.996, -1.294, 16.839], [17.533, -6.223, 16.797], [19.506, -2.67, 16.847], [10.667, -7.09, 16.874], [11.915, -7.779, 18.819], [11.422, -2.883, 18.819], [13.862, -4.218, 18.819], [18.742, -6.889, 18.819], [16.302, -5.553, 18.819], [18.25, -1.992, 18.819], [9.475, -6.444, 18.819], [9.228, -3.996, 18.819], [11.669, -5.331, 18.819], [14.109, -6.666, 18.819], [16.056, -3.105, 18.819], [13.616, -1.77, 18.819], [18.496, -4.441, 18.819], [20.936, -5.776, 18.819], [8.008, -3.328, 20.812], [10.449, -4.663, 20.812], [12.889, -5.998, 20.812], [14.836, -2.438, 20.812], [15.329, -7.334, 20.812], [17.276, -3.773, 20.812], [19.716, -5.108, 20.812], [13.135, -8.447, 20.812], [12.642, -3.55, 20.812], [15.082, -4.886, 20.812], [17.03, -1.325, 20.812], [17.522, -6.221, 20.812], [19.47, -2.66, 20.812], [10.695, -7.111, 20.812]]}, "notes_on_the_results": {"warnings": ["The ceramic's top, from which the height is taken, is at its highest B, and 0.34 Å above the bare face's. Of the atoms in its outer 1 Å, 5 of 10 B have risen by 0.11 to 0.38 Å and 4 of 5 Y have sunk by 0.14 to 0.19 Å. The rest have kept their heights within 0.1 Å."]}, "run_times": ["search of a film's placings with PET-MAD (116 atoms): 80 s on 16 vCPUs (AMD EPYC).", "r²SCAN+rVV10 relaxation of a slab, 5 runs (56 to 116 atoms): 41 to 547 s each on 16 vCPUs (Intel Xeon)."]}